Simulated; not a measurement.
{"formula": "BiCrS2", "space_group": "P2_1/m", "property": "magnetic ground state among collinear orders", "method": {"name": "r²SCAN+rVV10", "program": "dft", "known_error": "On metals of V to Ni other than oxides and halides in our tests, it told rightly whether a magnet has a net moment or is an antiferromagnet in 82 of 96, made strong magnets' net moments 14% too large on average, and gave moments to 13 of 22 that have no magnetic order. Its competing phases and elements may have used any of our builds. Put on one zero, their energies agreed within 0.13 meV per atom in nine of ten, but about one magnetic run in fifty ended in another state."}, "notes": ["The moments are spins alone, and a site's is that within a sphere whose radius is about 0.4 of its atom's shortest bond.", "A label such as S2 counts that element's sites, in the structure's order.", "The values with spin–orbit coupling rest on a further run, with no atom moved and the spins started along c. All the others leave it out.", "Plain r²SCAN's moments in the antiferromagnetic metals that we tested were about right where the measured ones are large, but 1 to 2 μB too high where those are about 2 μB or less. Plain r²SCAN also gives moments, small or large, to many metals that have no magnetic order.", "Without a U, r²SCAN+rVV10 can turn an insulating sulfide or selenide with moments into a metal, as r²SCAN did GaV₄S₈ in our tests, though most such metals had no gap in HSE06 either."], "caution": "Some of these results are doubtful; see the notes after them.", "values": {"magnetic_order": "antiferromagnetic", "kind_of_order_is_decided_in_this_method": true, "net_moment_μB_per_formula_unit": 0.0, "site_moments_μB": {"Cr": [2.68, -2.68], "S2": [0.07, -0.07]}, "with_spin_orbit": {"sizes_of_spin_moments_μB": {"Cr": 2.68}}, "without_it_on_the_same_k_points": {"sizes_of_spin_moments_μB": {"Cr": 2.68}}}, "structure": {"cell": {"a": 5.999, "b": 3.51, "c": 8.422, "beta": 104.04}, "sites": [["Bi", "2e", 0.25, 0.25, 0.0033], ["Cr", "2e", 0.7543, 0.25, 0.4992], ["S", "2e", 0.1402, 0.25, 0.6617], ["S", "2e", 0.3619, 0.25, 0.3452]], "relaxed_in": "r²SCAN+rVV10", "starting_structure": "a calculated one from the Alexandria database"}, "ground_state": {"method": "r²SCAN+rVV10", "program": "dft", "energy_above_hull_meV_per_atom": 0}, "notes_on_the_results": {"notes": ["By their coarse meshes of k-points, the list's energies can be several meV off.", "The runs in the list of orders had another structure, spin state or filling of the orbitals than the ground state, so their energies don't measure the coupling of its spins.", "The crystal's relaxation began in space group P3m1 with 4 atoms in the primitive cell, and didn't keep that symmetry.", "Spins are opposed in all of the Cr–Cr pairs at 3.43 Å and in none at 3.52 Å. The spins form (100) layers 3.0 Å apart, two up and two down.", "This is the lowest state found from 13 collinear starts. The list's distances and energies, per Cr, are from rougher runs with fewer k-points, on one structure from earlier in the search, far from the final one. With the two compared states relaxed and with the full k-points, this state lies 4.5 meV per Cr below parallel spins. The order that is lowest in the list ends 106 meV per Cr above this one. It seems to lack the change of structure that this one has. So that difference may be no coupling of the spins, and the pattern of the opposed spins is in doubt. The list leaves out further states, from +8.5 up.", "Parallel spins gain 107 meV per Cr by a distortion that changes the crystal's symmetry, to which an opposed order led, and the comparison allows for that."]}}